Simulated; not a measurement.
{"formula": "Si3N4", "space_group": "P31c", "property": "a dopant's or impurity's charge states, levels and formation energy", "of": {"defect": "V on Si's site", "site": ["Si", "6c", 0.082, 0.5124, 0]}, "series": ["Guests on Si's site in Si3N4 (P31c)", "V on Si's site in different crystals"], "results": {"r²SCAN": {"method": {"name": "r²SCAN supercell at one k-point, searched from several starting structures in PBEsol, corrected for its size, and set against HSE06's band edges, with the energies of the states that are stable or nearly so from a larger supercell of 168 atoms", "program": "VASP 6.6.1 for the supercells and the alignment of the band edges, and our DFT code for the host's permittivities, gap in HSE06 and competing phases, with our own scripts for the search, the relaxations and the size correction", "known_error": "As it's run here, against 45 measured levels of 3d metals on a site (19 in Si or Ge), this method was 0.21 eV off on average, or 17% of the gap (101% at worst), and mostly too high, where guessing mid-gap is 24% off. Any that it didn't find in the gap (8) count as at its edge. That missed our pass mark, since it often mistook the change from one guest to another. As it's run here, 30 levels of 3d metals were 0.19 eV from measured ones on average, or 22% of their mean depth, and mostly too high. Any that it didn't find in the gap (1) count as at its edge. The tests of the method as it's run here weren't blind: the calculation, and our rules for which values count, were refined after results on those cases had been seen, though nothing was fitted to them. With earlier builds and no larger supercell, a blind test passed our mark on 28 levels of Ti to Cu, nearly all in tetrahedral semiconductors, whose depths were 0.18 eV from measured ones on average (21% of the mean depth), though both in gaps of over 3.5 eV were 0.8 eV too high. Formation energies were checked only for 8 interstitial 3d metals in Si, and were 0.43 eV (16%) from measured ones on average, and mostly too low.", "formation_energies": "They are VASP's, all lowered by 0.14 eV, which is our DFT code's difference from it on single points at a charge of 0, each with its own elements. That is because VASP's PAW files here are lighter."}, "values": {"host_band_gap_in_HSE06_eV": 6.13, "stable_charges": [1, 0, -1, -2], "transition_levels": [{"charges": "+1/0", "above_valence_band_eV": 1.82, "below_conduction_band_eV": 4.31}, {"charges": "0/-1", "above_valence_band_eV": 3.07, "below_conduction_band_eV": 3.06}, {"charges": "-1/-2", "above_valence_band_eV": 5.75, "below_conduction_band_eV": 0.38}], "formation_energy_with_fermi_level_at_valence_band_top_eV": {"+1": -0.18, "0": 1.65, "-1": 4.72, "-2": 10.47, "-3": 16.74, "-4": 22.93, "-5": 29.45}, "formation_energy_with_fermi_level_in_mid_gap_eV": 1.65, "growth_for_these_energies": {"favours_the_defect": "most", "chemical_potentials_from_elements_at_0_K_eV": {"V": -1.68, "Si": -1.6}, "in_equilibrium_with": ["N₂ gas at 1000 K and 1 bar", "solid VN from the Materials Project"]}, "unpaired_electrons": {"+1": 0, "0": 1, "-1": 2, "-2": 3}, "capture_of_a_carrier": {"charge_before": -1, "captures": "hole", "zero_phonon_line_eV": 3.07, "relaxation_energy_eV": 0.72, "mean_phonon_energy_meV": 103, "huang_rhys_factor": 7.0, "classical_barrier_to_nonradiative_capture_eV": 1.9, "emission_peak_if_radiative_eV": 2.35, "emission_width_at_300_K_eV": 0.66}}, "bader_charges": {"method": "Bader's partition of r²SCAN's density in our DFT code, on VASP's structures and spins, in units of e. They are usually much smaller than formal charges.", "by_the_cell's_charge": {"+1": {"guest": 2.07, "atom_that_it_replaces": 3.21, "nearest_neighbours": [{"element": "N", "count": 4, "mean_charge": -1.97, "in_the_perfect_crystal": -2.41}]}, "0": {"guest": 1.94, "atom_that_it_replaces": 3.21, "nearest_neighbours": [{"element": "N", "count": 4, "mean_charge": -2.11, "in_the_perfect_crystal": -2.41}]}, "−1": {"guest": 1.73, "atom_that_it_replaces": 3.21, "nearest_neighbours": [{"element": "N", "count": 4, "mean_charge": -2.23, "in_the_perfect_crystal": -2.41}]}, "−2": {"guest": 1.43, "atom_that_it_replaces": 3.21, "nearest_neighbours": [{"element": "N", "count": 4, "mean_charge": -2.32, "in_the_perfect_crystal": -2.41}]}}}, "second_code": {"method": "Our DFT code repeated the stable states in r²SCAN as single points on VASP's structures and spins, with its own PAW files and its own energies of the elements. It then searched each for a lower electronic state, with the spin free and the atoms held. The structures, the band edges, any change in a larger supercell and any hydrogen-like estimate are taken from the first calculation, so those aren't checked.", "levels_above_valence_band": {"(+1/0)": {"VASP_eV": 1.82, "dft_eV": 1.85, "difference_as_percent_of_the_gap": 0.4}, "(0/−1)": {"VASP_eV": 3.07, "dft_eV": 3.08, "difference_as_percent_of_the_gap": 0.1}, "(−1/−2)": {"VASP_eV": 5.75, "dft_eV": 5.75, "difference_as_percent_of_the_gap": 0.0}}, "formation_energy_from_the_elements_in_mid_gap": {"VASP_eV": 1.71, "dft_eV": 1.56, "difference_as_percent": -8.4}, "search_by_charge": {"+1": "It found no state more than 0.05 eV lower.", "0": "It found no state more than 0.05 eV lower.", "−1": "It found no state more than 0.05 eV lower.", "−2": "It found no state more than 0.05 eV lower."}}, "g0w0": {"method": "Our DFT code ran G₀W₀ from r²SCAN, without spin–orbit coupling, on the host's own cell, with a k-mesh of 3×2×2, and on the defect's closed shells, with the supercell's 84 sites and one k-point. A closed shell's quasiparticle gives the level with the atoms held, and our own code corrects that for the cell's size, taking its charge as a point. VASP's energy of the relaxation that follows is added where an electron leaves, and subtracted where one arrives. A level that takes several electrons at once is the mean of its steps. These levels weren't converged in the cell's size or checked against measurements, and a d or f level can depend strongly on the functional from which G₀W₀ starts.", "host's_gap_eV": 6.94, "levels": {"(+1/0)": {"r²SCAN's_level_as_percent_of_HSE06's_gap": 30, "G₀W₀'s_level_above_its_valence_band_eV": 1.95, "as_percent_of_its_gap": 28, "steps": [{"from_charge": 1, "to_charge": 0, "G₀W₀'s_level_with_the_atoms_held_eV": 2.64, "r²SCAN's_relaxation_energy_eV": 0.69}]}}}}, "HSE06": {"method": {"name": "HSE06 supercell at one k-point, with the atoms relaxed from where r²SCAN left them after a search in PBEsol, and corrected for its size, with r²SCAN's changes of energy in a larger supercell of 168 atoms", "program": "Our DFT code, after the semilocal runs in VASP 6.6.1, with our own scripts for the search, the relaxations and the size correction", "known_error": "As it's run here, against 45 measured levels of 3d metals on a site (19 in Si or Ge), this method was 0.18 eV off on average, or 16% of the gap (101% at worst), where guessing mid-gap is 24% off. Any that it didn't find in the gap (7) count as at its edge. That missed our pass mark, since it often mistook the change from one guest to another. As it's run here, 30 levels of 3d metals were 0.18 eV from measured ones on average, or 21% of their mean depth. Any that it didn't find in the gap (5) count as at its edge. The tests of the method as it's run here weren't blind: the calculation, and our rules for which values count, were refined after results on those cases had been seen, though nothing was fitted to them."}, "values": {"host_band_gap_eV": 6.13, "stable_charges": [1, 0, -1, -2], "transition_levels": [{"charges": "+1/0", "above_valence_band_eV": 1.34, "below_conduction_band_eV": 4.79}, {"charges": "0/-1", "above_valence_band_eV": 2.73, "below_conduction_band_eV": 3.4}, {"charges": "-1/-2", "above_valence_band_eV": 5.6, "below_conduction_band_eV": 0.53}], "capture_of_a_carrier": {"charge_before": 0, "captures": "electron", "zero_phonon_line_eV": 3.4, "relaxation_energy_eV": 0.76, "mean_phonon_energy_meV": 111, "huang_rhys_factor": 6.8, "classical_barrier_to_nonradiative_capture_eV": 2.31, "emission_peak_if_radiative_eV": 2.64, "emission_width_at_300_K_eV": 0.69}}}, "DD-RSH-CAM": {"method": {"name": "DD-RSH-CAM supercell at one k-point, with the atoms relaxed from where r²SCAN left them after a search in PBEsol, and corrected for its size, with r²SCAN's changes of energy in a larger supercell of 168 atoms", "program": "Our DFT code, after the semilocal runs in VASP 6.6.1, with our own scripts for the search, the relaxations and the size correction", "known_error": "As it's run here, against 42 measured levels of 3d metals on a site (19 in Si or Ge), this method was 0.23 eV off on average, or 19% of the gap (89% at worst), where guessing mid-gap is 24% off. Any that it didn't find in the gap (7) count as at its edge. That missed our pass mark, since it often mistook the change from one guest to another. It gave no value for 3 more. As it's run here, 27 levels of 3d metals were 0.44 eV from measured ones on average, or 51% of their mean depth. We count that as a miss. Any that it didn't find in the gap (7) count as at its edge. It gave no value for 3 more, which may be the harder ones. The tests of the method as it's run here weren't blind: the calculation, and our rules for which values count, were refined after results on those cases had been seen, though nothing was fitted to them."}, "values": {"host_band_gap_eV": 7.26, "stable_charges": [1, 0, -1, -2, -4], "transition_levels": [{"charges": "+1/0", "above_valence_band_eV": 1.39, "below_conduction_band_eV": 5.87}, {"charges": "0/-1", "above_valence_band_eV": 2.88, "below_conduction_band_eV": 4.38}, {"charges": "-1/-2", "above_valence_band_eV": 6.21, "below_conduction_band_eV": 1.05}, {"charges": "-2/-4", "above_valence_band_eV": 7.06, "below_conduction_band_eV": 0.21}], "capture_of_a_carrier": {"charge_before": 0, "captures": "electron", "zero_phonon_line_eV": 4.38, "relaxation_energy_eV": 0.83, "mean_phonon_energy_meV": 114, "huang_rhys_factor": 7.3, "classical_barrier_to_nonradiative_capture_eV": 3.76, "emission_peak_if_radiative_eV": 3.54, "emission_width_at_300_K_eV": 0.73}}}}, "agreement": "The functionals r²SCAN, HSE06 and DD-RSH-CAM agree that this defect can turn positive (a donor level) or negative (an acceptor level), but not on its charges: in r²SCAN and HSE06 it is stable at a charge of +1, 0, −1 and −2; in DD-RSH-CAM at +1, 0, −1, −2 and −4. A level counts here however deep it is, and needn't dope the crystal. Of the levels that can be compared, (+1/0) differs most: r²SCAN, HSE06 and DD-RSH-CAM put it 30%, 22% and 19% of the way up their gaps, and differ by 11% of the gap. These results aren't independent: the hybrids start from r²SCAN's structures and spins, or from each other's, and try no other charge, and r²SCAN takes HSE06's band edges.", "formation_energy_from_the_elements_in_mid_gap": {"about": "The guest comes from its element at 0 K, and any atom that it replaces returns to its own, so no compound limits their chemical potentials. The Fermi level is in the middle of HSE06's gap, and each method has its own lowest charge there. The elements have r²SCAN's structures and magnetic orders in each method, but for weak moments and moves worth under 0.05 eV, and any change that r²SCAN found in a larger supercell is added in each. Unless it's noted otherwise, the r²SCAN and rev-vdW-DF2 values are VASP's, shifted by our DFT code's difference from it on single points in r²SCAN. The HSE06 value comes from the same code and supercells as its levels, with no dispersion forces. The rev-vdW-DF2 value comes from single points in VASP on r²SCAN's structures and spins, at each charge within 0.5 eV of the lowest in r²SCAN. HSE06's and rev-vdW-DF2's formation energies haven't been checked against measurements. The charge in mid-gap is 0 in r²SCAN, −1 in HSE06, 0 in rev-vdW-DF2. HSE06's value rests on elemental V, and a hybrid is poorly suited to a metal with partly filled d bands.", "r²SCAN": {"program": "VASP, shifted towards our DFT code", "charge": 0, "energy_eV": 1.56}, "HSE06": {"program": "our DFT code", "charge": -1, "energy_eV": 0.83, "by_charge_with_fermi_level_at_valence_band_top_eV": {"+1": -0.18, "0": 1.16, "−1": 3.89, "−2": 9.49}}, "rev-vdW-DF2": {"program": "VASP, shifted towards our DFT code", "charge": 0, "energy_eV": 1.87}, "agreement": {"on_the_sign": "they agree", "spread_eV": 1.04, "spread_as_percent_of_the_mean_size": 73}}, "explaining_quantities": {"about": "These are for the first supercell, and the charges that came out stable, except those whose energy is only an estimate. Each functional relaxes from the last one's structure, and stops once it's predicted to gain under 8 meV more (16 in r²SCAN, after its first step), so distances may be a few hundredths of an Å off its own minimum, or still the last one's. One k-point can split bonds that should be equal, by as much as 6% for a soft centre in a narrow gap, and so a splitting of that size doesn't show a real distortion. A guest's move off its site may be false too. Orbitals are Kohn–Sham ones at the supercell's one k-point, which misses the band edges, and count from that functional's own valence-band top with no correction for the cell's charge, so they aren't transition levels. The nearest atoms needn't all be bonded.", "host_band_edges_on_r²SCAN's_structure_with_the_mean_potentials_aligned": {"r²SCAN": {"valence_band_top_eV": 0.0, "conduction_band_bottom_eV": 5.33}, "HSE06": {"valence_band_top_eV": -0.71, "conduction_band_bottom_eV": 5.42}}, "host_static_permittivity_in_r²SCAN_principal_values": [7.6, 7.8, 7.8], "r²SCAN": {"moments_and_shares": "within VASP's atomic spheres", "nearest_atoms_of_the_replaced_atom_Å": {"N": [1.73, 1.74, 1.74, 1.75]}, "by_charge": {"+1": {"no_atom_moved_in_this_functional": true, "nearest_atoms_Å": {"N": [1.79, 1.81, 1.81, 1.81]}, "guest_off_its_site_Å": 0.04, "largest_move_of_a_host_atom_Å": 0.1, "the_cell's_moment_μB": 0, "highest_filled_orbital": {"eV": -0.17, "percent_on_the_guest": 0}, "lowest_empty_orbital": {"eV": 1.52, "percent_on_the_guest": 82}}, "0": {"nearest_atoms_Å": {"N": [1.85, 1.88, 1.88, 1.88]}, "guest_off_its_site_Å": 0.11, "largest_move_of_a_host_atom_Å": 0.18, "the_cell's_moment_μB": 1, "moment_on_the_guest_μB": 0.96, "highest_filled_orbital": {"eV": 1.32, "percent_on_the_guest": 81}, "lowest_empty_orbital": {"eV": 2.14, "percent_on_the_guest": 84}}, "-1": {"nearest_atoms_Å": {"N": [1.9, 1.92, 1.94, 2.01]}, "guest_off_its_site_Å": 0.21, "largest_move_of_a_host_atom_Å": 0.25, "the_cell's_moment_μB": 2, "moment_on_the_guest_μB": 1.79, "highest_filled_orbital": {"eV": 2.27, "percent_on_the_guest": 86}, "lowest_empty_orbital": {"eV": 4.42, "percent_on_the_guest": 83}}, "-2": {"nearest_atoms_Å": {"N": [1.97, 1.99, 2.03, 2.08]}, "guest_off_its_site_Å": 0.25, "largest_move_of_a_host_atom_Å": 0.36, "the_cell's_moment_μB": 3, "moment_on_the_guest_μB": 2.41, "highest_filled_orbital": {"eV": 4.5, "percent_on_the_guest": 85}, "lowest_empty_orbital": {"eV": 5.51, "percent_on_the_guest": 73}}}}, "HSE06": {"moments_and_shares": "Hirshfeld's and Voronoi's, in our DFT code", "nearest_atoms_of_the_replaced_atom_Å": {"N": [1.73, 1.74, 1.74, 1.75]}, "by_charge": {"+1": {"nearest_atoms_Å": {"N": [1.78, 1.79, 1.8, 1.8]}, "guest_off_its_site_Å": 0.04, "largest_move_of_a_host_atom_Å": 0.1, "the_cell's_moment_μB": 0, "highest_filled_orbital": {"eV": -0.17, "percent_on_the_guest": 0}, "lowest_empty_orbital": {"eV": 2.74, "percent_on_the_guest": 68}}, "0": {"nearest_atoms_Å": {"N": [1.82, 1.86, 1.87, 1.87]}, "guest_off_its_site_Å": 0.12, "largest_move_of_a_host_atom_Å": 0.16, "the_cell's_moment_μB": 1, "moment_on_the_guest_μB": 0.92, "highest_filled_orbital": {"eV": 0.61, "percent_on_the_guest": 55}, "lowest_empty_orbital": {"eV": 3.51, "percent_on_the_guest": 71}}, "-1": {"nearest_atoms_Å": {"N": [1.87, 1.9, 1.92, 1.99]}, "guest_off_its_site_Å": 0.2, "largest_move_of_a_host_atom_Å": 0.24, "the_cell's_moment_μB": 2, "moment_on_the_guest_μB": 1.74, "highest_filled_orbital": {"eV": 1.74, "percent_on_the_guest": 68}, "lowest_empty_orbital": {"eV": 5.78, "percent_on_the_guest": 56}}, "-2": {"nearest_atoms_Å": {"N": [1.95, 1.98, 2.03, 2.07]}, "guest_off_its_site_Å": 0.25, "largest_move_of_a_host_atom_Å": 0.35, "the_cell's_moment_μB": 3, "moment_on_the_guest_μB": 2.45, "highest_filled_orbital": {"eV": 4.28, "percent_on_the_guest": 67}, "lowest_empty_orbital": {"eV": 6.47, "percent_on_the_guest": 3}}}}, "DD-RSH-CAM": {"moments_and_shares": "Hirshfeld's and Voronoi's, in our DFT code", "nearest_atoms_of_the_replaced_atom_Å": {"N": [1.73, 1.74, 1.74, 1.75]}, "by_charge": {"+1": {"nearest_atoms_Å": {"N": [1.77, 1.78, 1.79, 1.8]}, "guest_off_its_site_Å": 0.04, "largest_move_of_a_host_atom_Å": 0.09, "the_cell's_moment_μB": 0, "highest_filled_orbital": {"eV": -0.18, "percent_on_the_guest": 0}, "lowest_empty_orbital": {"eV": 4.11, "percent_on_the_guest": 67}}, "0": {"nearest_atoms_Å": {"N": [1.81, 1.86, 1.86, 1.87]}, "guest_off_its_site_Å": 0.12, "largest_move_of_a_host_atom_Å": 0.16, "the_cell's_moment_μB": 1, "moment_on_the_guest_μB": 0.95, "highest_filled_orbital": {"eV": -0.04, "percent_on_the_guest": 10}, "lowest_empty_orbital": {"eV": 4.93, "percent_on_the_guest": 69}}, "-1": {"nearest_atoms_Å": {"N": [1.89, 1.91, 1.93, 1.99]}, "guest_off_its_site_Å": 0.17, "largest_move_of_a_host_atom_Å": 0.25, "the_cell's_moment_μB": 2, "moment_on_the_guest_μB": 1.79, "highest_filled_orbital": {"eV": 0.73, "percent_on_the_guest": 48}, "lowest_empty_orbital": {"eV": 7.2, "percent_on_the_guest": 46}}, "-2": {"nearest_atoms_Å": {"N": [1.98, 2.0, 2.05, 2.08]}, "guest_off_its_site_Å": 0.24, "largest_move_of_a_host_atom_Å": 0.37, "the_cell's_moment_μB": 3, "moment_on_the_guest_μB": 2.54, "highest_filled_orbital": {"eV": 3.76, "percent_on_the_guest": 65}, "lowest_empty_orbital": {"eV": 7.62, "percent_on_the_guest": 1}}, "-4": {"nearest_atoms_Å": {"N": [2.07, 2.08, 2.09, 2.13], "Si": [2.42]}, "guest_off_its_site_Å": 0.41, "largest_move_of_a_host_atom_Å": 1.08, "the_cell's_moment_μB": 3, "moment_on_the_guest_μB": 2.52, "highest_filled_orbital": {"eV": 3.73, "percent_on_the_guest": 36}, "lowest_empty_orbital": {"eV": 7.46, "percent_on_the_guest": 13}}}}}, "structure": {"host": {"relaxed_in": "r²SCAN", "relaxed_by": "our DFT code", "cell": {"a": 7.753, "c": 5.62}, "sites": [["Si", "6c", 0.082, 0.5124, 0], ["Si", "6c", 0.0863, 0.8328, 0.2922], ["N", "2a", 0, 0, 0.2929], ["N", "2b", "1/3", "2/3", 0.9444], ["N", "6c", 0.0034, 0.6852, 0.0387], ["N", "6c", 0.0456, 0.3902, 0.2727]], "starting_structure": "a calculated one from the Materials Project"}, "defect_in_r²SCAN": {"supercell_vectors_Å": [[3.876, -6.714, 5.62], [-7.753, 0.0, 5.62], [-3.876, -6.714, -5.62]], "the_16_nearest_atoms_from_the_guest_by_charge_Å": {"+1": [["N", -1.32, 1.19, 0.23], ["N", 1.37, 1.14, -0.34], ["N", 0.16, -0.83, 1.6], ["N", -0.36, -1.16, -1.35], ["N", 2.44, -1.25, 0.19], ["Si", 1.65, -1.74, 1.66], ["Si", 2.92, 0.42, 0.0], ["Si", -2.26, 1.61, -1.2], ["Si", -1.24, 2.2, 1.68], ["Si", 1.11, 2.83, 0.0], ["Si", -0.99, -0.52, -2.86], ["Si", -1.02, -0.53, 2.87], ["N", -1.33, 1.16, -2.59], ["Si", -0.32, -2.91, -1.18], ["N", 0.29, 3.0, 1.53], ["N", -1.34, 1.17, 3.04]], "0": [["N", 1.36, 1.2, -0.35], ["N", -0.46, -1.2, -1.37], ["N", 0.09, -0.84, 1.68], ["N", -1.39, 1.24, 0.26], ["N", 2.36, -1.23, 0.23], ["Si", 1.56, -1.72, 1.71], ["Si", 2.85, 0.44, 0.03], ["Si", 1.05, 2.84, 0.04], ["Si", -2.31, 1.61, -1.14], ["Si", -1.07, -0.53, -2.82], ["Si", -1.31, 2.2, 1.69], ["Si", -1.08, -0.51, 2.89], ["Si", -0.39, -2.89, -1.17], ["N", -1.42, 1.16, -2.56], ["N", 0.22, 3.02, 1.56], ["N", -1.41, 1.18, 3.07]], "-1": [["N", 1.33, 1.3, -0.37], ["N", -0.52, -1.17, -1.44], ["N", 0.04, -0.79, 1.77], ["N", -1.49, 1.33, 0.26], ["N", 2.26, -1.15, 0.23], ["Si", 1.48, -1.64, 1.72], ["Si", 2.78, 0.53, 0.02], ["Si", 0.98, 2.89, 0.04], ["Si", -1.15, -0.46, -2.83], ["Si", -0.47, -2.82, -1.19], ["Si", -2.36, 1.68, -1.12], ["Si", -1.38, 2.25, 1.66], ["Si", -1.13, -0.43, 2.9], ["N", -1.5, 1.23, -2.57], ["N", 0.14, 3.1, 1.56], ["Si", 2.46, -2.2, -1.14]], "-2": [["N", 1.34, 1.37, -0.45], ["N", -0.62, -1.22, -1.45], ["N", -0.05, -0.9, 1.82], ["N", -1.54, 1.37, 0.25], ["N", 2.23, -1.15, 0.24], ["Si", 2.71, 0.53, 0.01], ["Si", 1.41, -1.66, 1.73], ["Si", 0.93, 2.89, 0.04], ["Si", -1.2, -0.48, -2.81], ["Si", -0.54, -2.83, -1.18], ["Si", -1.43, 2.25, 1.65], ["Si", -2.41, 1.68, -1.11], ["Si", -1.19, -0.45, 2.9], ["N", -1.57, 1.21, -2.58], ["Si", 2.39, -2.2, -1.12], ["N", 0.09, 3.1, 1.56]]}}}, "notes": {"on all the methods": ["Charges from +1 to −5 were calculated, in a supercell of 84 atoms whose images lie 9.6 Å apart. There, at one mean-value k-point, away from Γ, VASP relaxed 170 defect structures with PBEsol, and then, with r²SCAN, the best at each charge that the defect held. A relaxation stops, often at its first step in the second functional, once it is predicted to gain under 4 meV more in the first or 8 meV in the second (16 after its first step), and that gain is counted. One that runs out of steps may have up to 50 meV left. The size correction (after Kumagai and Oba) uses a static permittivity of 7.6 to 7.8 by axis. Of the structures in PBEsol, 52 began from random distortions on the reported site, at charges of +1, 0, −1, −2, −3, −4 and −5. Where PBEsol left other forms near the best there, the lowest few were relaxed in r²SCAN too. Last, nine in PBEsol began from the best structure of a nearby charge. That stage found no clearly lower state that is counted. Since the first supercell's size can decide between close structures, one more of them, at a charge of −2, was relaxed in r²SCAN in a larger one too. No clearly lower state came of that. Each of two sites of Si had its own search through the charges. The numbers here are for the site Si1, on which the defect costs least in r²SCAN, to within 0.05 eV, at a charge of 0.", "The levels on the other site are only for information, and are from r²SCAN's energies in the first supercell, counted from HSE06's valence-band top. On Si2 it costs 0.30 eV more in mid-gap, and has (+1/0) at 1.94 eV; (0/−1) at 3.11 eV; (−1/−2) at 5.58 eV; (−2/−4) at 5.95 eV.", "Only the nearest neighbours are listed, so longer bonds may be left out.", "An element's sites are numbered in the order in which the structure lists them.", "Every value leaves out spin–orbit coupling, which in r²SCAN hardly changes the host's gap.", "The host was relaxed with its symmetry kept. On a coarser k-mesh that both codes took, VASP's gap with the supercell's PAW files differs from our DFT code's in HSE06 by +0.006 eV (+0.1%), and in DD-RSH-CAM by +0.043 eV (+0.6%). The conduction-band bottom is set by our DFT code's gap, so depths below it from VASP's cells would change by as much against VASP's own.", "DD-RSH-CAM's share of exact exchange comes from the electronic permittivity in r²SCAN, and wasn't made self-consistent. Fitted to the screening in the random-phase approximation on r²SCAN's bands, its inverse range is 1.46 Å⁻¹.", "The search can still miss a lower structure. In 91 settled defects of a random sample, twelve further random starting structures at each charge that they held lowered the least energy at some Fermi level by over 0.1 eV in 11, in r²SCAN's first supercell. The median of those falls was 0.4 eV (17% of the gap), and the largest 1.9 eV. Counting unstable charges too, 27 of 424 states fell by over 0.1 eV. This record's values include no such further random structures.", "To scale any error here, 0.1 eV is 1.6% of this crystal's gap in HSE06. The tests and other runs of ours that the methods' notes cite mostly used earlier builds of the programs."], "on r²SCAN": ["Aligned by the mean electrostatic potential, HSE06's valence-band top lies 0.71 eV below r²SCAN's, and its conduction-band bottom 0.09 eV above r²SCAN's, whose gap is 5.33 eV with the supercell's settings. Unless it is said below, a deep level stays put while those edges move, so its depth changes by that edge's shift.", "With r²SCAN, VASP also relaxed the states that are stable or nearly so in a larger supercell, of 168 atoms whose images lie 13.4 Å apart, and corrected them likewise. That changed their energies by −0.01 eV at +1, −0.01 eV at 0, −0.03 eV at −1, −0.10 eV at −2, +0.06 eV at −3 and +0.04 eV at −4. The results include those changes, while the structures and the relaxation that follows a capture are the first cell's. Any other charge takes the change of the nearest one that was repeated. Counting from the valence-band top, the first cell alone gave (+1/0) at 1.83 eV; (0/−1) at 3.09 eV; (−1/−2) at 5.82 eV; (−2/−3) at 6.12 eV.", "At a charge of +1, it has 4 N at 1.81 Å, where Si had 4 N at 1.74 Å. At a charge of 0, with one unpaired electron and 90% of the atoms' spin on one V, it has 4 N at 1.85 to 1.88 Å, where Si had 4 N at 1.74 Å. At a charge of −1, with two unpaired electrons and 95% of the atoms' spin on one V, it has 4 N at 1.90 to 2.01 Å, where Si had 4 N at 1.74 Å. At a charge of −2, with three unpaired electrons and 95% of the atoms' spin on one V, it has 4 N at 1.97 to 2.08 Å, where Si had 4 N at 1.74 Å, and lies 0.3 Å off the site.", "At a charge of −1 the defect can capture a hole from the valence-band top, which frees 3.07 eV. The atoms then move, by 1.0 amu^½ Å in mass-weighted distance, and give 0.72 eV to phonons, so the emission peaks at 2.35 eV. Of that relaxation, 0.24 eV is the correction for the cell's size, mostly for the ions' polarisation beyond it. The motion and its forces are only those within the cell. By the forces that set off that motion, the phonons' mean energy is 103 meV, and so the Huang–Rhys factor is 7.0. That makes the band 0.64 eV wide at half its height in the cold, and 0.66 eV at 300 K. The two states' parabolas cross 1.9 eV up, which is the classical barrier to capture without light. Any error in HSE06's gap passes into these energies. Stiff modes rule the phonons' mean energy, so the Huang–Rhys factor is a lower bound. This isn't the light of a transition within V's own d or f shells, which wasn't calculated. The hole is taken from its band's edge, though by this method it first traps itself in this crystal, by perhaps 0.29 eV, which would lower the zero-phonon line by as much. In our tests of an earlier version of this method in GaN, emission peaks were 0.15 to 0.9 eV too low, or 4 to 26% of its gap.", "Where V has a partly filled d or f shell, its levels are less sure, since r²SCAN misplaces such a shell.", "N₂ is taken as no richer than at 1000 K and 1 bar, and all else is at 0 K. With the Fermi level less than 0.18 eV above the valence-band top, or less than 1.42 eV below the conduction-band bottom, its energy is below zero, so it would form until it had pushed the Fermi level back.", "The size correction reaches 5.6 eV in the first supercell, so the energy at a charge of −3, −4 and −5 is less sure. By this method, the last electron at a charge of −2 is bound hardly more deeply, if at all, than one that traps itself in the perfect crystal, which gains 0.35 eV with its self-interaction avoided. So it may belong or pass to the host, and that charge may not be stable. HSE06 often makes so wide a gap too narrow, by a few tenths of an eV or, in the widest, by over 2 eV, so levels may lie further from one edge or both than is given, and one just inside the true gap may be missed. The edges' error also passes into the formation energies of charged states, and of those with a shallow or localised carrier.", "The chemical potentials rest on energies at 0 K in r²SCAN, by our DFT code, of the elements, the host and any competing phases, each relaxed within its symmetry and searched for lower magnetic states in small cells. Those phases were picked from lists of known and predicted crystals by earlier calculations and learned potentials' estimates, so one may have been missed. Unmeasured cells that seem to be only the host with a little of the guest weren't counted."], "on HSE06": ["Our DFT code then relaxed the perfect cell and nine of the defect's structures in HSE06, on the same lattice. The perfect cell's atoms moved by up to 0.01 Å, which gained 0.01 eV, and the defect's structures were given the same moves beforehand. The valence-band top and the gap of 6.13 eV are HSE06's by our DFT code for the crystal's own cell, whose atoms were relaxed likewise, but on a k-mesh and with its symmetry kept. That hardly changed the gap.", "At each structure's end our DFT code searched for a lower electronic state, with the net spin free. The atoms were held in that search, so it can miss a state that is lower only once they have moved. For the states that count it found none more than 0.03 eV lower.", "With r²SCAN, VASP also relaxed the states that are stable or nearly so in a larger supercell, of 168 atoms whose images lie 13.4 Å apart, and corrected them likewise. That changed their energies by −0.01 eV at +1, −0.01 eV at 0, −0.03 eV at −1, −0.10 eV at −2, +0.06 eV at −3 and +0.04 eV at −4. HSE06 wasn't run in that cell, and its energies at those charges are given the same changes. Any other charge takes the change of the nearest one that was repeated.", "As the Fermi level rises through the gap, the defect's charge goes from +1 to 0, then −1, then −2. (+1/0) lies 1.34 eV above the valence-band top and 4.79 eV below the conduction-band bottom. (0/−1) lies 2.73 eV above the valence-band top and 3.40 eV below the conduction-band bottom. (−1/−2) lies 5.60 eV above the valence-band top and 0.53 eV below the conduction-band bottom.", "Counting from the valence-band top, the study from r²SCAN's energies, in the same gap, has (+1/0) at 1.82 eV; (0/−1) at 3.07 eV; (−1/−2) at 5.75 eV.", "At a charge of +1, it has 4 N at 1.79 Å, where Si had 4 N at 1.74 Å. At a charge of 0, with one unpaired electron and 90% of the atoms' spin on one V, it has 4 N at 1.82 to 1.87 Å, where Si had 4 N at 1.74 Å. At a charge of −1, with two unpaired electrons and 87% of the atoms' spin on one V, it has 4 N at 1.87 to 1.99 Å, where Si had 4 N at 1.74 Å. At a charge of −2, with three unpaired electrons and 82% of the atoms' spin on one V, it has 4 N at 1.95 to 2.07 Å, where Si had 4 N at 1.74 Å, and lies 0.3 Å off the site.", "The defect's own relaxation in HSE06 gained 0.01 eV at +1, 0.02 eV at 0, 0.01 eV at −1, 0.01 eV at −2, 0.03 eV at −3, 0.03 eV at −4 and 0.02 eV at −5.", "At a charge of 0 the defect can capture an electron from the conduction-band bottom, which frees 3.40 eV. The atoms then move, by 1.0 amu^½ Å in mass-weighted distance, and give 0.76 eV to phonons, so the emission peaks at 2.64 eV. Of that relaxation, 0.24 eV is the correction for the cell's size, mostly for the ions' polarisation beyond it. The motion and its forces are only those within the cell. By the forces that set off that motion, the phonons' mean energy is 111 meV, and so the Huang–Rhys factor is 6.8. That makes the band 0.68 eV wide at half its height in the cold, and 0.69 eV at 300 K. The two states' parabolas cross 2.3 eV up, which is the classical barrier to capture without light. Any error in HSE06's gap passes into these energies. Stiff modes rule the phonons' mean energy, so the Huang–Rhys factor is a lower bound. This isn't the light of a transition within V's own d or f shells, which wasn't calculated. This hybrid's light, as it's calculated here, wasn't checked against measurement.", "Where V has a partly filled d or f shell, its levels are less sure, since its starting structures and spins come from semilocal functionals, and a hybrid too can misplace such a shell.", "In the study in r²SCAN, the last electron at a charge of −2 is bound hardly more deeply, if at all, than one that traps itself in the perfect crystal, which gains 0.35 eV with its self-interaction avoided. So it may belong or pass to the host, and that charge may not be stable. HSE06 often makes so wide a gap too narrow, by a few tenths of an eV or, in the widest, by over 2 eV, so levels may lie further from one edge or both than is given, and one just inside the true gap may be missed."], "on DD-RSH-CAM": ["Our DFT code then relaxed the perfect cell and nine of the defect's structures in DD-RSH-CAM, on the same lattice. The perfect cell's atoms moved by up to 0.02 Å, which gained 0.04 eV, and the defect's structures were given the same moves beforehand. The valence-band top and the gap of 7.26 eV are DD-RSH-CAM's by our DFT code for the crystal's own cell, whose atoms were relaxed likewise, but on a k-mesh and with its symmetry kept. That widened the gap by 0.02 eV. DD-RSH-CAM's share of exact exchange falls from 100% at short range to 25% at long range, which is the inverse of the crystal's electronic permittivity, and is half way between at 0.3 Å.", "At each structure's end our DFT code searched for a lower electronic state, with the net spin free. The atoms were held in that search, so it can miss a state that is lower only once they have moved. For the states that count it found none more than 0.03 eV lower.", "With r²SCAN, VASP also relaxed the states that are stable or nearly so in a larger supercell, of 168 atoms whose images lie 13.4 Å apart, and corrected them likewise. That changed their energies by −0.01 eV at +1, −0.01 eV at 0, −0.03 eV at −1, −0.10 eV at −2, +0.06 eV at −3 and +0.04 eV at −4. DD-RSH-CAM wasn't run in that cell, and its energies at those charges are given the same changes. Any other charge takes the change of the nearest one that was repeated.", "As the Fermi level rises through the gap, the defect's charge goes from +1 to 0, then −1, then −2, then −4. (+1/0) lies 1.39 eV above the valence-band top and 5.87 eV below the conduction-band bottom. (0/−1) lies 2.88 eV above the valence-band top and 4.38 eV below the conduction-band bottom. (−1/−2) lies 6.21 eV above the valence-band top and 1.05 eV below the conduction-band bottom. (−2/−4) lies 7.06 eV above the valence-band top and 0.21 eV below the conduction-band bottom. It takes more than one electron at once (negative U), and there the charge −3 lies 0.35 eV higher.", "Counting from the valence-band top, the study from r²SCAN's energies, in HSE06's gap of 6.1 eV, has (+1/0) at 1.82 eV; (0/−1) at 3.07 eV; (−1/−2) at 5.75 eV. That puts (+1/0) 4.31 eV, (0/−1) 3.06 eV and (−1/−2) 0.38 eV below HSE06's conduction-band bottom.", "At a charge of +1, it has 4 N at 1.77 to 1.80 Å, where Si had 4 N at 1.74 Å. At a charge of 0, with one unpaired electron and 91% of the atoms' spin on one V, it has 4 N at 1.81 to 1.87 Å, where Si had 4 N at 1.74 Å. At a charge of −1, with two unpaired electrons and 89% of the atoms' spin on one V, it has 4 N at 1.89 to 1.99 Å, where Si had 4 N at 1.74 Å. At a charge of −2, with three unpaired electrons and 85% of the atoms' spin on one V, it has 4 N at 1.98 to 2.08 Å, where Si had 4 N at 1.74 Å. At a charge of −4, with three unpaired electrons and 83% of the atoms' spin on one V, it has 4 N at 2.07 to 2.13 Å and 1 Si at 2.42 Å, where Si had 4 N at 1.74 Å, and lies 0.4 Å off the site, and one N atom has moved 1.1 Å away from the defect's site.", "The defect's own relaxation in DD-RSH-CAM gained 0.04 eV at +1, 0.03 eV at 0, 0.02 eV at −1, 0.02 eV at −2, 0.06 eV at −3, 0.08 eV at −4 and 0.07 eV at −5.", "At a charge of 0 the defect can capture an electron from the conduction-band bottom, which frees 4.38 eV. The atoms then move, by 0.9 amu^½ Å in mass-weighted distance, and give 0.83 eV to phonons, so the emission peaks at 3.54 eV. Of that relaxation, 0.25 eV is the correction for the cell's size, mostly for the ions' polarisation beyond it. The motion and its forces are only those within the cell. By the forces that set off that motion, the phonons' mean energy is 114 meV, and so the Huang–Rhys factor is 7.3. That makes the band 0.73 eV wide at half its height in the cold, and 0.73 eV at 300 K. The two states' parabolas cross 3.8 eV up, which is the classical barrier to capture without light. Any error in DD-RSH-CAM's gap passes into these energies. Stiff modes rule the phonons' mean energy, so the Huang–Rhys factor is a lower bound. This isn't the light of a transition within V's own d or f shells, which wasn't calculated. This hybrid's light, as it's calculated here, wasn't checked against measurement.", "Where V has a partly filled d or f shell, its levels are less sure, since its starting structures and spins come from semilocal functionals, and a hybrid too can misplace such a shell. That near the conduction-band bottom, and at so high a charge, (−2/−4) may not lie in the gap at all, given the error of the correction for the cell's size.", "In the study in r²SCAN, the last electron at a charge of −2 and −4 is bound hardly more deeply, if at all, than one that traps itself in the perfect crystal, which gains 0.35 eV with its self-interaction avoided. So it may belong or pass to the host, and those charges may not be stable."]}, "run_times": ["HSE06 single point, with a search for lower states, in our DFT code, 2 runs (84 atoms): 182 to 307 s each on 8 vCPUs (AMD EPYC, Intel Xeon).", "HSE06 relaxation, with a search for lower states, in our DFT code, 10 runs (84 atoms): 106 to 4,654 s each on 8 vCPUs (AMD EPYC, Intel Xeon).", "HSE06 band edges of the host in our DFT code (28 atoms): 16 s on 16 vCPUs (AMD EPYC).", "HSE06 relaxation of the host's own cell in our DFT code (28 atoms): 45 s on 8 vCPUs (AMD EPYC).", "HSE06 band edges of the host in our DFT code (28 atoms): 135 s on 8 vCPUs (Intel Xeon).", "DD-RSH-CAM single point, with a search for lower states, in our DFT code, 2 runs (84 atoms): 237 to 374 s each on 8 vCPUs (AMD EPYC).", "DD-RSH-CAM relaxation, with a search for lower states, in our DFT code, 10 runs (84 atoms): 117 to 6,443 s each on 8 vCPUs (AMD EPYC, Intel Xeon).", "DD-RSH-CAM band edges of the host in our DFT code (28 atoms): 34 s on 16 vCPUs (AMD EPYC).", "DD-RSH-CAM relaxation of the host's own cell in our DFT code (28 atoms): 90 s on 8 vCPUs (AMD EPYC).", "DD-RSH-CAM band edges of the host in our DFT code (28 atoms): 92 s on 8 vCPUs (AMD EPYC).", "HSE06 single point of a reference in our DFT code, 2 runs (1 to 2 atoms): 13 to 29 s each on 8 vCPUs (AMD EPYC).", "r²SCAN single point, with a search for lower states, in our DFT code, 5 runs (84 atoms): 33 to 263 s each on 8 vCPUs (AMD EPYC, Intel Xeon).", "r²SCAN single point of a reference in our DFT code, 2 runs (1 to 2 atoms): 3 to 5 s each on 8 vCPUs (AMD EPYC, Intel Xeon).", "G₀W₀ of the host in our DFT code (28 atoms): 11 s on 16 vCPUs (AMD EPYC).", "G₀W₀ of a doped supercell in our DFT code (84 atoms): 73 s on 16 vCPUs (AMD EPYC)."]}